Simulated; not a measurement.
{"formula": "Cs2LiTmBr6", "space_group": "Fm-3m", "property": "effective masses", "method": {"name": "r²SCAN+rVV10 without spin–orbit coupling or phonons, as the bare bands' conductivity masses, averaged over each edge's carriers at 300 K", "program": "Our DFT code and BoltzTraP2 26.3.1", "known_error": "We have no test with 4f electrons in the core, and in our tests against HSE06 with spin–orbit coupling, r²SCAN's mean masses were 8% off for the electrons of 12 semiconductors and 13% off for the holes of nine, which were mostly too light."}, "notes": ["The distance to the next band is the least at one k-point, among the states within 0.1 eV of the edge.", "Real 4f levels, which are left out, can lie within the gap, and then take the place of a band edge.", "Spin–orbit coupling splits a degenerate valence top, and in our tests on nine cubic crystals made the holes' density-of-states mass 1.8 times lighter.", "The remaining notes are on the crystal's structure and ground state.", "Tm is calculated as trivalent, with its 4f electrons held in the core, so their moment and levels are left out. Its PAW file is pslibrary's, regenerated with an added f projector that was set by agreement with VASP.", "Tm's empty 4f level may really lie below the conduction band, and narrow the gap.", "The gap in r²SCAN+rVV10 is usually too narrow, unless a real 4f level lies inside it."], "structure": {"cell": {"a": 10.894}, "sites": [["Cs", "8c", 0.25, 0.25, 0.25], ["Li", "4a", 0, 0, 0], ["Tm", "4b", 0.5, 0.5, 0.5], ["Br", "24e", 0.2492, 0, 0]], "relaxed_in": "r²SCAN+rVV10", "starting_structure": "a calculated one from the Open Quantum Materials Database"}, "values": {"electron_mass_mₑ": 1.3, "electron_density_of_states_mass_mₑ": 3.0, "effective_density_of_conduction_states_at_300_K_per_cm3": 1.3e+20, "conduction_bottom_at": "Γ", "distance_to_the_next_conduction_band_eV": 0.0, "hole_mass_mₑ": 1.6, "hole_density_of_states_mass_mₑ": 6.2, "effective_density_of_valence_states_at_300_K_per_cm3": 3.9e+20, "valence_top_at": "Γ", "distance_to_the_next_valence_band_eV": 0.0}, "ground_state": {"method": "r²SCAN+rVV10", "program": "our DFT code", "energy_above_hull_meV_per_atom": 0, "magnetic_order_without_4f_moments": "none"}, "notes_on_the_results": {"notes": ["Three bands meet at the conduction bottom, to within 5 meV.", "Three bands meet at the valence top, to within 5 meV."]}, "run_times": {"this_property": ["Our DFT code, r²SCAN+rVV10 single point with band energies, 2 runs (10 atoms, 3×3×3 k-mesh): 7 s (bands at 17 k-points) and 9 s (bands at 16 k-points) on 4 vCPUs (Intel Xeon).", "Our DFT code, r²SCAN+rVV10 single point with band energies, 4 runs (10 atoms, 3×3×3 k-mesh): from 9 s (bands at 154 k-points) to 22 s (bands at 320 k-points) on 16 vCPUs (Intel Xeon), summing to 59 s.", "BoltzTraP2, band interpolation and Boltzmann transport (10 atoms, 9 bands, 243 irreducible k-points): 8 s on 4 vCPUs (AMD EPYC).", "Together these used 17 vCPU-minutes."]}}